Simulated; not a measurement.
{"formula": "BaSrPt2Ga2", "space_group": "P-3m1", "property": "relaxed structure and formation energy", "method": {"name": "r²SCAN", "program": "our DFT code", "known_error": "On alloys and other crystals with few anions or none in our tests, it missed measured formation enthalpies by 0.05 eV per atom and volumes by 1.5% on average. Its competing phases and elements may have used any of our builds. Put on one zero, their energies agreed within 0.13 meV per atom in nine of ten, but about one magnetic run in fifty ended in another state."}, "notes": ["A learned potential took the relaxation's first steps, and DFT finished it. No distortion of lower symmetry was looked for, except any that an order of spins or orbitals brings, so the crystal may be unstable against one.", "The values with spin–orbit coupling rest on a further run, with no atom moved. All the others leave it out. In our tests on six compounds, our DFT code and VASP differed by 0.01 eV per atom on average in the coupling's effect on the formation energy.", "The hull is built from a list of measured and predicted phases of these elements, in the same method. Most of those were relaxed by a learned potential and then loosely by DFT, which in a few left the potential's cell as it was.", "In our tests the cohesive energies of 22 transition metals missed by 0.4 eV per atom on average, and a compound carries its elements' errors in proportion.", "The states at the Fermi level are averaged over about 0.1 eV.", "The formation energy is relative to bcc Ba, fcc Sr (ferromagnetic in r²SCAN, unlike the real metal; the moments lower that metal by about 8 meV per Sr atom), fcc Pt and α-Ga.", "Our list of phases has no other structure of this formula, so none was compared."], "structure": {"cell": {"a": 4.354, "c": 9.263}, "sites": [["Ba", "1a", 0, 0, 0], ["Sr", "1b", 0, 0, 0.5], ["Pt", "2d", "1/3", "2/3", 0.2633], ["Ga", "2d", "1/3", "2/3", 0.7377]], "relaxed_in": "r²SCAN", "before_relaxation": {"source": "a calculated one from the Alexandria database", "space_group": "P-3m1", "cell": {"a": 4.402, "c": 9.293}, "sites": [["Ba", "1a", 0, 0, 0], ["Sr", "1b", 0, 0, 0.5], ["Pt", "2d", "1/3", "2/3", 0.2646], ["Ga", "2d", "1/3", "2/3", 0.7379]]}}, "values": {"formation_energy_eV_per_atom": -0.868, "energy_above_hull_meV_per_atom": 52, "cohesive_energy_eV_per_atom": 4.35, "band_gap_eV": 0.0, "states_at_fermi_level_per_eV_per_atom": 0.54, "unenhanced_sommerfeld_coefficient_mJ_per_K2_per_mol_of_atoms": 1.26, "density_g_per_cm3": 8.24, "volume_Å3_per_atom": 25.35, "magnetic_order": "none", "formation_energy_with_spin_orbit_eV_per_atom": -0.843, "band_gap_with_spin_orbit_eV": 0.0, "states_at_fermi_level_with_spin_orbit_per_eV_per_atom": 0.55, "dimensions_of_bonding": 3, "is_polar": false, "nearest_neighbours_Å": {"Pt–Ga": 2.51, "Sr–Pt": 3.34, "Ba–Ga": 3.5}, "neighbours": {"Ba": "6 Ga at 3.50 Å and 6 Pt at 3.50 Å", "Sr": "6 Pt at 3.34 Å and 6 Ga at 3.34 Å", "Pt": "3 Ga at 2.51 Å, 3 Sr at 3.34 Å and 3 Ba at 3.50 Å", "Ga": "3 Pt at 2.51 Å, 3 Sr at 3.34 Å and 3 Ba at 3.50 Å"}, "lowest_mixture_of_other_formulas": [{"formula": "BaPtGa", "space_group": "P2_13", "share_of_atoms": 0.5, "formation_energy_eV_per_atom": -0.92, "structure_is_from": "OQMD"}, {"formula": "SrPtGa", "space_group": "P2_13", "share_of_atoms": 0.5, "formation_energy_eV_per_atom": -0.92, "structure_is_from": "Alexandria"}], "energy_above_that_mixture_meV_per_atom": 52}, "notes_on_the_results": {"notes": ["No lower state came from starting with parallel spins."]}, "run_times": {"relaxation_and_ground_state": ["The learned potential PET-MAD, first guess at the structure, which DFT may not use (6 atoms): 10 s on 4 vCPUs (AMD EPYC).", "Our DFT code, r²SCAN single point, 5 runs (6 atoms): from 7 s (243 k-points, light settings) to 14 s (576 k-points) on 4 vCPUs (AMD EPYC), summing to 53 s.", "Our DFT code, r²SCAN relaxation (6 atoms, 243 k-points, 5 steps): 15 s on 4 vCPUs (AMD EPYC).", "Our DFT code, r²SCAN relaxation (6 atoms, 576 k-points, 5 steps): 12 s on 16 vCPUs (AMD EPYC).", "Our DFT code, r²SCAN single point with band energies (6 atoms, 405 k-points, bands at 191 k-points): 17 s on 4 vCPUs (AMD EPYC).", "Our DFT code, r²SCAN single point with density of states (6 atoms, 196 k-points, 1,568-point k-mesh for the density of states): 11 s on 4 vCPUs (AMD EPYC).", "Our DFT code, r²SCAN+SOC single point with density of states (6 atoms, 196 k-points, 1,568-point k-mesh for the density of states): 19 s on 16 vCPUs (AMD EPYC).", "Together these used 15 vCPU-minutes."]}}